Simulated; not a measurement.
{"formula": "PbS", "space_group": "Fm-3m", "property": "a dopant's or impurity's charge states, levels and formation energy", "of": {"defect": "interstitial Si"}, "series": ["Guests between the atoms in PbS (Fm-3m)", "Si between the atoms in different crystals"], "results": {"r²SCAN+rVV10": {"method": {"name": "r²SCAN+rVV10 supercell at one k-point, searched from several starting structures in PBEsol, corrected for its size, and set against HSE06's band edges, with the energies of the states that are stable or nearly so from a larger supercell of 128 atoms at four k-points", "program": "VASP 6.6.1 for the supercells and the alignment of the band edges, and our DFT code for the host's permittivities, gap in HSE06 and competing phases, with our own scripts for the search, the relaxations and the size correction", "known_error": "As it's run here, against 10 measured levels of interstitials (all in Si or Ge), this method was 0.08 eV off on average, or 7% of the gap (18% at worst), where guessing mid-gap is 27% off. Any that it didn't find in the gap (2) count as at its edge. That passed our mark. For impurities of all sorts it missed our pass mark in Ge, since it lacked over a fifth of the levels and it often mistook the change from one guest to another: 29 levels were 24% of the gap off on average, and mostly too high. The tests of the method as it's run here weren't blind: the calculation, and our rules for which values count, were refined after results on those cases had been seen, though nothing was fitted to them. Formation energies were checked only for 8 interstitial 3d metals in Si, and were 0.43 eV (16%) from measured ones on average, and mostly too low.", "formation_energies": "They are VASP's, all lowered by 0.02 eV, which is our DFT code's difference from it on single points at a charge of +4, each with its own elements. That is because VASP's PAW files here are lighter."}, "values": {"host_band_gap_in_HSE06_eV": 0.8, "stable_charges": [4, 2, 1, 0], "further_charges_may_be_stable": true, "transition_levels": [{"charges": "+4/+2", "above_valence_band_eV": 0.56, "below_conduction_band_eV": 0.24}, {"charges": "+2/+1", "rests_on": "a hydrogen-like model with r²SCAN's band mass", "above_valence_band_eV": 0.8, "below_conduction_band_eV": 0.0, "kind": "shallow donor"}, {"charges": "+1/0", "rests_on": "a hydrogen-like model with r²SCAN's band mass", "above_valence_band_eV": 0.8, "below_conduction_band_eV": 0.0, "kind": "shallow donor"}], "formation_energy_with_fermi_level_at_valence_band_top_eV": {"+4": -0.3, "+2": 0.82, "+1": 1.62, "0": 2.42}, "formation_energy_with_fermi_level_in_mid_gap_eV": 1.31, "growth_for_these_energies": {"favours_the_defect": "most", "chemical_potentials_from_elements_at_0_K_eV": {"Si": 0.0}, "in_equilibrium_with": ["elemental Si"]}}, "bader_charges": {"method": "Bader's partition of r²SCAN+rVV10's density in our DFT code, on VASP's structures and spins, in units of e. They are usually much smaller than formal charges.", "by_the_cell's_charge": {"+4": {"guest": 2.66, "nearest_neighbours": [{"element": "S", "count": 4, "mean_charge": -1.25, "in_the_perfect_crystal": -1.06}]}, "+2": {"guest": 1.93, "nearest_neighbours": [{"element": "S", "count": 3, "mean_charge": -1.25, "in_the_perfect_crystal": -1.06}]}}}, "second_code": {"method": "Our DFT code repeated the stable states in r²SCAN+rVV10 as single points on VASP's structures and spins, with its own PAW files and its own energies of the elements. It then searched each for a lower electronic state, with the spin free and the atoms held. The structures, the band edges, any change in a larger supercell and any hydrogen-like estimate are taken from the first calculation, so those aren't checked.", "levels_above_valence_band": {"(+4/+2)": {"VASP_eV": 0.56, "dft_eV": 0.56, "difference_as_percent_of_the_gap": -0.1}}, "formation_energy_from_the_elements_in_mid_gap": {"VASP_eV": 1.33, "dft_eV": 1.31, "difference_as_percent": -1.5}, "search_by_charge": {"+4": "It found no state more than 0.05 eV lower.", "+2": "It found no state more than 0.05 eV lower."}}}, "HSE06": {"method": {"name": "HSE06 supercell at one k-point, with the atoms relaxed from where r²SCAN+rVV10 left them after a search in PBEsol, and corrected for its size, with r²SCAN+rVV10's changes of energy in a larger supercell of 128 atoms at four k-points", "program": "Our DFT code, after the semilocal runs in VASP 6.6.1, with our own scripts for the search, the relaxations and the size correction", "known_error": "As it's run here, against 9 measured levels of interstitials (all in Si or Ge), this method was 0.13 eV off on average, or 12% of the gap (28% at worst), where guessing mid-gap is 26% off. Any that it didn't find in the gap (2) count as at its edge. That missed our pass mark, since it lacked over a fifth of the levels. It gave no value for 1 more. For impurities of all sorts it missed our pass mark in Ge, since it lacked over a fifth of the levels and it often mistook the change from one guest to another: 30 levels were 24% of the gap off on average, and mostly too high. The tests of the method as it's run here weren't blind: the calculation, and our rules for which values count, were refined after results on those cases had been seen, though nothing was fitted to them."}, "values": {"host_band_gap_eV": 0.8, "stable_charges": [4, 2, 1, 0], "further_charges_may_be_stable": true, "transition_levels": [{"charges": "+4/+2", "above_valence_band_eV": 0.63, "below_conduction_band_eV": 0.18}, {"charges": "+2/+1", "rests_on": "a hydrogen-like model with r²SCAN's band mass", "above_valence_band_eV": 0.8, "below_conduction_band_eV": 0.0, "kind": "shallow donor"}, {"charges": "+1/0", "rests_on": "a hydrogen-like model with r²SCAN's band mass", "above_valence_band_eV": 0.8, "below_conduction_band_eV": 0.0, "kind": "shallow donor"}]}}, "DD-RSH-CAM": {"method": {"name": "DD-RSH-CAM supercell at one k-point, with the atoms relaxed from where r²SCAN+rVV10 left them after a search in PBEsol, and corrected for its size, with r²SCAN+rVV10's changes of energy in a larger supercell of 128 atoms at four k-points", "program": "Our DFT code, after the semilocal runs in VASP 6.6.1, with our own scripts for the search, the relaxations and the size correction", "known_error": "As it's run here, against 9 measured levels of interstitials (all in Si or Ge), this method was 0.23 eV off on average, or 20% of the gap (54% at worst), and mostly too high, where guessing mid-gap is 26% off. Any that it didn't find in the gap (2) count as at its edge. That missed our pass mark, since it lacked over a fifth of the levels. It gave no value for 1 more. For impurities of all sorts it missed our pass mark in Ge, since it lacked over a fifth of the levels and it often mistook the change from one guest to another: 30 levels were 23% of the gap off on average, and mostly too high. The tests of the method as it's run here weren't blind: the calculation, and our rules for which values count, were refined after results on those cases had been seen, though nothing was fitted to them."}, "values": {"host_band_gap_eV": 0.59, "stable_charges": [4, 2, 1, 0], "further_charges_may_be_stable": true, "transition_levels": [{"charges": "+4/+2", "above_valence_band_eV": 0.48, "below_conduction_band_eV": 0.11}, {"charges": "+2/+1", "rests_on": "a hydrogen-like model with r²SCAN's band mass", "above_valence_band_eV": 0.59, "below_conduction_band_eV": 0.0, "kind": "shallow donor"}, {"charges": "+1/0", "rests_on": "a hydrogen-like model with r²SCAN's band mass", "above_valence_band_eV": 0.59, "below_conduction_band_eV": 0.0, "kind": "shallow donor"}]}}}, "agreement": "The functionals r²SCAN+rVV10, HSE06 and DD-RSH-CAM agree that this defect can turn positive (a donor level), and that it is stable at a charge of +4, +2, +1 and 0. A level counts here however deep it is, and needn't dope the crystal. Further charges may be stable in each. Of the levels that can be compared, (+4/+2) differs most: r²SCAN+rVV10, HSE06 and DD-RSH-CAM put it 70%, 79% and 81% of the way up their gaps, and differ by 11% of the gap. These results aren't independent: the hybrids start from r²SCAN+rVV10's structures and spins, or from each other's, and try no other charge, and r²SCAN+rVV10 takes HSE06's band edges.", "formation_energy_from_the_elements_in_mid_gap": {"about": "The guest comes from its element at 0 K, and any atom that it replaces returns to its own, so no compound limits their chemical potentials. The Fermi level is in the middle of HSE06's gap, and each method has its own lowest charge there. The elements have r²SCAN's structures and magnetic orders in each method, but for weak moments and moves worth under 0.05 eV, and any change that r²SCAN found in a larger supercell is added in each. Unless it's noted otherwise, the r²SCAN and rev-vdW-DF2 values are VASP's, shifted by our DFT code's difference from it on single points in r²SCAN. The HSE06 value comes from the same code and supercells as its levels, with no dispersion forces. The rev-vdW-DF2 value comes from single points in VASP on r²SCAN's structures and spins, at each charge within 0.5 eV of the lowest in r²SCAN. HSE06's and rev-vdW-DF2's formation energies haven't been checked against measurements.", "r²SCAN+rVV10": {"program": "VASP, shifted towards our DFT code", "charge": 4, "energy_eV": 1.31}, "HSE06": {"program": "our DFT code", "charge": 4, "energy_eV": 1.03, "by_charge_with_fermi_level_at_valence_band_top_eV": {"+4": -0.58, "+2": 0.68}}, "rev-vdW-DF2": {"program": "VASP, shifted towards our DFT code", "charge": 4, "energy_eV": 1.64}, "agreement": {"on_the_sign": "they agree", "spread_eV": 0.61, "spread_as_percent_of_the_mean_size": 46}}, "explaining_quantities": {"about": "These are for the first supercell, and the charges that came out stable, except those whose energy is only an estimate. Each functional relaxes from the last one's structure, and stops once it's predicted to gain under 8 meV more (16 in r²SCAN, after its first step), so distances may be a few hundredths of an Å off its own minimum, or still the last one's. One k-point can split bonds that should be equal, by as much as 6% for a soft centre in a narrow gap, and so a splitting of that size doesn't show a real distortion. A guest's move off its site may be false too. Orbitals are Kohn–Sham ones at the supercell's one k-point, which misses the band edges, and count from that functional's own valence-band top with no correction for the cell's charge, so they aren't transition levels. The nearest atoms needn't all be bonded.", "host_band_edges_on_r²SCAN+rVV10's_structure_with_the_mean_potentials_aligned": {"r²SCAN+rVV10": {"valence_band_top_eV": 0.0, "conduction_band_bottom_eV": 0.6}, "HSE06": {"valence_band_top_eV": -0.15, "conduction_band_bottom_eV": 0.66}}, "host_static_permittivity_in_r²SCAN_principal_values": [217.1, 217.1, 217.1], "r²SCAN+rVV10": {"moments_and_shares": "within VASP's atomic spheres", "by_charge": {"+4": {"nearest_atoms_Å": {"S": [2.13, 2.13, 2.13, 2.13]}, "largest_move_of_a_host_atom_Å": 0.57, "the_cell's_moment_μB": 0, "highest_filled_orbital": {"eV": -0.51, "percent_on_the_guest": 0}, "lowest_empty_orbital": {"eV": 0.75, "percent_on_the_guest": 1}}, "+2": {"nearest_atoms_Å": {"S": [2.14, 2.15, 2.15], "Pb": [2.63]}, "largest_move_of_a_host_atom_Å": 1.58, "the_cell's_moment_μB": 0, "highest_filled_orbital": {"eV": -0.34, "percent_on_the_guest": 5}, "lowest_empty_orbital": {"eV": 0.91, "percent_on_the_guest": 0}}}}, "HSE06": {"moments_and_shares": "Hirshfeld's and Voronoi's, in our DFT code", "by_charge": {"+4": {"nearest_atoms_Å": {"S": [2.13, 2.13, 2.13, 2.13]}, "largest_move_of_a_host_atom_Å": 0.55, "the_cell's_moment_μB": 0, "highest_filled_orbital": {"eV": -0.55, "percent_on_the_guest": 0}, "lowest_empty_orbital": {"eV": 1.03, "percent_on_the_guest": 1}}, "+2": {"nearest_atoms_Å": {"S": [2.14, 2.15, 2.15], "Pb": [2.62]}, "largest_move_of_a_host_atom_Å": 1.58, "the_cell's_moment_μB": 0, "highest_filled_orbital": {"eV": -0.39, "percent_on_the_guest": 8}, "lowest_empty_orbital": {"eV": 1.17, "percent_on_the_guest": 1}}}}, "DD-RSH-CAM": {"moments_and_shares": "Hirshfeld's and Voronoi's, in our DFT code", "by_charge": {"+4": {"nearest_atoms_Å": {"S": [2.13, 2.13, 2.13, 2.13]}, "largest_move_of_a_host_atom_Å": 0.54, "the_cell's_moment_μB": 0, "highest_filled_orbital": {"eV": -0.6, "percent_on_the_guest": 0}, "lowest_empty_orbital": {"eV": 0.83, "percent_on_the_guest": 1}}, "+2": {"nearest_atoms_Å": {"S": [2.14, 2.15, 2.15], "Pb": [2.64]}, "largest_move_of_a_host_atom_Å": 1.57, "the_cell's_moment_μB": 0, "highest_filled_orbital": {"eV": -0.44, "percent_on_the_guest": 7}, "lowest_empty_orbital": {"eV": 0.97, "percent_on_the_guest": 0}}}}}, "structure": {"host": {"relaxed_in": "r²SCAN+rVV10", "relaxed_by": "our DFT code", "cell": {"a": 5.942}, "sites": [["Pb", "4a", 0, 0, 0], ["S", "4b", 0.5, 0.5, 0.5]], "starting_structure": "a measured one from the Crystallography Open Database"}, "defect_in_r²SCAN+rVV10": {"supercell_vectors_Å": [[8.913, 0.0, -8.913], [0.0, 8.913, -8.913], [8.913, 8.913, 0.0]], "the_16_nearest_atoms_from_the_guest_by_charge_Å": {"+4": [["S", -1.24, -1.19, 1.26], ["S", 1.26, -1.18, -1.25], ["S", 1.24, 1.21, 1.25], ["S", -1.24, 1.21, -1.24], ["Pb", -1.8, -1.78, -1.8], ["Pb", -1.76, 1.84, 1.78], ["Pb", 1.79, 1.85, -1.76], ["Pb", 1.81, -1.77, 1.81], ["Pb", 1.51, -4.43, -1.46], ["Pb", -1.46, -4.43, 1.51], ["Pb", -4.47, -1.46, 1.53], ["Pb", 1.52, -1.46, -4.48], ["Pb", 4.49, -1.47, -1.5], ["Pb", -1.5, -1.47, 4.49], ["Pb", -1.49, 4.5, -1.49], ["Pb", -4.49, 1.56, -1.49]], "+2": [["S", -0.51, 2.01, -0.52], ["S", 2.05, -0.42, -0.47], ["S", -0.47, -0.42, 2.05], ["Pb", -1.55, -1.47, -1.55], ["Pb", -0.63, 2.53, 2.43], ["Pb", 2.44, 2.53, -0.63], ["Pb", 2.51, -0.56, 2.51], ["S", -0.51, -3.85, -0.52], ["S", -0.43, -0.49, -3.92], ["S", -3.92, -0.49, -0.44], ["S", 2.4, 2.42, 2.39], ["Pb", -0.61, -3.58, 2.31], ["Pb", 2.31, -3.58, -0.62], ["Pb", -3.62, -0.57, 2.36], ["Pb", 2.36, -0.57, -3.63], ["Pb", -3.68, 2.37, -0.63]]}}}, "notes": {"on all the methods": ["Charges from +4 to 0 were calculated, in a supercell of 54 atoms whose images lie 12.6 Å apart. There, at one mean-value k-point, away from Γ, VASP relaxed 102 defect structures with PBEsol, and then, with r²SCAN+rVV10, the best at each charge that the defect held. A relaxation stops, often at its first step in the second functional, once it is predicted to gain under 4 meV more in the first or 8 meV in the second (16 after its first step), and that gain is counted. One that runs out of steps may have up to 50 meV left. The size correction (after Kumagai and Oba) uses a static permittivity of over 200. Of the structures in PBEsol, 64 began from random places, at charges of +4, +3 and +2, and one of these came to no usable end. An earlier best structure at each such charge was also relaxed further in PBEsol, towards a tolerance of 0.2 meV. Where PBEsol left other forms near the best there, the lowest few were relaxed in r²SCAN+rVV10 too. Last, nine in PBEsol began from the best structure of a nearby charge. That stage found no clearly lower state that is counted.", "At a charge of +2, it has 3 S at 2.15 Å, and one Pb atom has moved 1.6 Å away from it. At a charge of +4, it has 4 S at 2.13 Å.", "No run was made at a negative charge, since the search stops where PBEsol shows no level of the defect's own for more electrons, so such a state isn't ruled out.", "Only its likeliest places and some random ones were calculated, so a lower one may have been missed.", "A guest that takes a host atom's site, and leaves that atom between the others, can count as this defect too, but the search often misses such forms. The values aren't compared with those of the two as separate defects, which may cost less.", "Only the nearest neighbours are listed, so longer bonds may be left out.", "Every value leaves out spin–orbit coupling, which in r²SCAN+rVV10 narrows the host's gap by 0.48 eV (82%).", "The host was relaxed with its symmetry kept. On a coarser k-mesh that both codes took, VASP's gap with the supercell's PAW files differs from our DFT code's in HSE06 by +0.011 eV (+1.4%), and in DD-RSH-CAM by +0.051 eV (+8.7%). The conduction-band bottom is set by our DFT code's gap, so depths below it from VASP's cells would change by as much against VASP's own.", "DD-RSH-CAM's share of exact exchange comes from the electronic permittivity in r²SCAN, and wasn't made self-consistent. Fitted to the screening in the random-phase approximation on r²SCAN's bands, its inverse range is 1.22 Å⁻¹.", "Spin–orbit coupling closes the host's gap in r²SCAN, or nearly does, and may invert its bands, so that gap's change may understate how far the edges move.", "The search can still miss a lower structure. In 91 settled defects of a random sample, twelve further random starting structures at each charge that they held lowered the least energy at some Fermi level by over 0.1 eV in 11, in r²SCAN's first supercell. The median of those falls was 0.4 eV (17% of the gap), and the largest 1.9 eV. Counting unstable charges too, 27 of 424 states fell by over 0.1 eV. This record's search had one more round than was tested there, and how often that still misses a structure wasn't measured.", "To scale any error here, 0.1 eV is 12% of this crystal's gap in HSE06. The tests and other runs of ours that the methods' notes cite mostly used earlier builds of the programs."], "on r²SCAN+rVV10": ["Aligned by the mean electrostatic potential, HSE06's valence-band top lies 0.15 eV below r²SCAN+rVV10's, and its conduction-band bottom 0.06 eV above r²SCAN+rVV10's, whose gap is 0.60 eV with the supercell's settings. Unless it is said below, a deep level stays put while those edges move, so its depth changes by that edge's shift.", "With r²SCAN+rVV10, VASP also relaxed the states that are stable or nearly so in a larger supercell, of 128 atoms whose images lie 16.8 Å apart, and corrected them likewise. That changed their energies by −0.02 eV at +4, +0.22 eV at +3 and +0.24 eV at +2. In that cell they and the perfect crystal were last relaxed with four k-points in place of one, which by itself changed their energies by up to 0.04 eV, except that a state with a trapped or a widely spread carrier kept one, and takes that change from a state without it. The results include those changes, while the structures are the first cell's. Any other charge takes the change of the nearest one that was repeated. Counting from the valence-band top, the first cell alone gave (+4/+2) at 0.43 eV; (+2/+1) shallow, under 0.01 eV from the conduction-band bottom by a hydrogen-like model; (+1/0) shallow, under 0.01 eV from the conduction-band bottom by a hydrogen-like model. A still larger cell might move (+4/+2) by up to as much again, either way.", "The level (+4/+2) takes more than one electron at once (negative U), and there the charge +3 lies 0.23 eV higher by a hydrogen-like estimate. The level (+2/+1) is shallow: no deeper state of its electron was found by a search that began in PBEsol, and a hydrogen-like model with a calculated band mass of 0.19 free-electron masses binds it by under 0.01 eV. The level (+1/0) is shallow: no deeper state of its electron was found by a search that began in PBEsol, and a hydrogen-like model with a calculated band mass of 0.19 free-electron masses binds it by under 0.01 eV.", "At a charge of 0 it or the atoms near it can rearrange, but the best such structure that was found misses being stable by 0.66 eV where it comes nearest: it has 2 S at 2.27 Å and 1 Pb at 2.70 Å, and one Pb atom has moved 1.0 Å away from it.", "With the Fermi level less than 0.08 eV above the valence-band top its energy is below zero, so it would form until it had pushed the Fermi level back.", "The chemical potentials rest on energies at 0 K in r²SCAN+rVV10, by our DFT code, of the elements, the host and any competing phases, each relaxed within its symmetry and searched for lower magnetic states in small cells. Those phases were picked from lists of known and predicted crystals by earlier calculations and learned potentials' estimates, so one may have been missed. Unmeasured cells that seem to be only the host with a little of the guest weren't counted."], "on HSE06": ["Our DFT code then relaxed the perfect cell and six of the defect's structures in HSE06, on the same lattice but without dispersion forces. The perfect cell's atoms hardly moved. The valence-band top is the perfect cell's highest level, moved by HSE06's step from its k-point to the true top, and the gap of 0.8 eV is HSE06's by our DFT code.", "At each structure's end our DFT code searched for a lower electronic state, with the net spin free. The atoms were held in that search, so it can miss a state that is lower only once they have moved. For the states that count it found none more than 0.03 eV lower.", "With r²SCAN+rVV10, VASP also relaxed the states that are stable or nearly so in a larger supercell, of 128 atoms whose images lie 16.8 Å apart, and corrected them likewise. That changed their energies by −0.02 eV at +4, +0.22 eV at +3 and +0.24 eV at +2. In that cell they and the perfect crystal were last relaxed with four k-points in place of one, which by itself changed their energies by up to 0.04 eV, except that a state with a trapped or a widely spread carrier kept one, and takes that change from a state without it. HSE06 wasn't run in that cell, and its energies at those charges are given the same changes. A still larger cell might move a level by up to as much again, either way. Any other charge takes the change of the nearest one that was repeated.", "As the Fermi level rises through the gap, the defect's charge goes from +4 to +2, then +1, then 0. (+4/+2) lies 0.63 eV above the valence-band top and 0.18 eV below the conduction-band bottom. It takes more than one electron at once (negative U), and there the charge +3 lies 0.16 eV higher by a hydrogen-like estimate. (+2/+1) is shallow: no deeper state of its electron was found, and a hydrogen-like model with a calculated band mass of 0.19 free-electron masses binds it by under 0.01 eV. (+1/0) is shallow: no deeper state of its electron was found, and a hydrogen-like model with a calculated band mass of 0.19 free-electron masses binds it by under 0.01 eV. No negative state was found to be stable in the gap.", "Counting from the valence-band top, the study from r²SCAN+rVV10's energies, in the same gap, has (+4/+2) at 0.56 eV; (+2/+1) shallow, under 0.01 eV from the conduction-band bottom by a hydrogen-like model; (+1/0) shallow, under 0.01 eV from the conduction-band bottom by a hydrogen-like model.", "At a charge of 0 it can rearrange, but the best such structure that was found misses being stable by 0.77 eV where it comes nearest: it has 2 S at 2.25 Å and 1 Pb at 2.69 Å, and one Pb atom has moved 1.0 Å away from it.", "The defect's own relaxation in HSE06 gained 0.03 eV at +4, 0.03 eV at +3, 0.03 eV at +2, 0.03 eV at +1 and 0.03 eV at 0.", "These further numbers aren't settled. Another state at a charge of +1 isn't counted, since some of the charge is in a band. If it is counted, then by HSE06's own states, at +4, +3, +2, +1 and 0, (+2/+1) lies 0.23 eV inside the conduction band. The energy of so spread an electron depends on the cell. At its one k-point, the perfect crystal's lowest empty level lies 0.35 eV above the conduction-band bottom, and the electron gains up to 0.09 eV by exchange with itself.", "A shallow level's depth isn't the hybrid's own, since the model takes the mass and permittivity that the study in r²SCAN used."], "on DD-RSH-CAM": ["Our DFT code then relaxed the perfect cell and six of the defect's structures in DD-RSH-CAM, on the same lattice but without dispersion forces. The perfect cell's atoms hardly moved. The valence-band top is the perfect cell's highest level, moved by DD-RSH-CAM's step from its k-point to the true top, and the gap of 0.6 eV is DD-RSH-CAM's by our DFT code. DD-RSH-CAM's share of exact exchange falls from 100% at short range to 7% at long range, which is the inverse of the crystal's electronic permittivity, and is half way between at 0.4 Å.", "At each structure's end our DFT code searched for a lower electronic state, with the net spin free. The atoms were held in that search, so it can miss a state that is lower only once they have moved. For the states that count it found none more than 0.03 eV lower.", "With r²SCAN+rVV10, VASP also relaxed the states that are stable or nearly so in a larger supercell, of 128 atoms whose images lie 16.8 Å apart, and corrected them likewise. That changed their energies by −0.02 eV at +4, +0.22 eV at +3 and +0.24 eV at +2. In that cell they and the perfect crystal were last relaxed with four k-points in place of one, which by itself changed their energies by up to 0.04 eV, except that a state with a trapped or a widely spread carrier kept one, and takes that change from a state without it. DD-RSH-CAM wasn't run in that cell, and its energies at those charges are given the same changes. A still larger cell might move a level by up to as much again, either way. Any other charge takes the change of the nearest one that was repeated.", "As the Fermi level rises through the gap, the defect's charge goes from +4 to +2, then +1, then 0. (+4/+2) lies 0.48 eV above the valence-band top and 0.11 eV below the conduction-band bottom. It takes more than one electron at once, but there the charge +3 lies 0.09 eV higher by a hydrogen-like estimate, so near that a negative U isn't shown. (+2/+1) is shallow: no deeper state of its electron was found, and a hydrogen-like model with a calculated band mass of 0.19 free-electron masses binds it by under 0.01 eV. (+1/0) is shallow: no deeper state of its electron was found, and a hydrogen-like model with a calculated band mass of 0.19 free-electron masses binds it by under 0.01 eV. No negative state was found to be stable in the gap.", "Counting from the valence-band top, the study from r²SCAN+rVV10's energies, in HSE06's gap of 0.8 eV, has (+4/+2) at 0.56 eV; (+2/+1) shallow, under 0.01 eV from the conduction-band bottom by a hydrogen-like model; (+1/0) shallow, under 0.01 eV from the conduction-band bottom by a hydrogen-like model. That puts (+4/+2) 0.24 eV below HSE06's conduction-band bottom.", "The defect's own relaxation in DD-RSH-CAM gained 0.02 eV at +4, 0.02 eV at +3, 0.02 eV at +2, 0.03 eV at +1 and 0.02 eV at 0.", "These further numbers aren't settled. Another state at a charge of +1 isn't counted, since some of the charge is in a band. If it is counted, then by DD-RSH-CAM's own states, at +4, +3, +2, +1 and 0, (+2/+1) lies 0.24 eV inside the conduction band. The energy of so spread an electron depends on the cell. At its one k-point, the perfect crystal's lowest empty level lies 0.37 eV above the conduction-band bottom, and the electron gains up to 0.12 eV by exchange with itself.", "A shallow level's depth isn't the hybrid's own, since the model takes the mass and permittivity that the study in r²SCAN used."]}, "run_times": ["HSE06 single point, with a search for lower states, in our DFT code (54 atoms): 236 s on 8 vCPUs (AMD EPYC).", "HSE06 relaxation, with a search for lower states, in our DFT code, 7 runs (54 to 55 atoms): 85 to 1,301 s each on 8 vCPUs (AMD EPYC, Intel Xeon).", "HSE06 band edges of the host in our DFT code (2 atoms): 5 s on 16 vCPUs (AMD EPYC).", "DD-RSH-CAM single point, with a search for lower states, in our DFT code (54 atoms): 211 s on 8 vCPUs (AMD EPYC).", "DD-RSH-CAM relaxation, with a search for lower states, in our DFT code, 7 runs (54 to 55 atoms): 161 to 1,539 s each on 8 vCPUs (AMD EPYC, Intel Xeon).", "DD-RSH-CAM band edges of the host in our DFT code (2 atoms): 6 s on 16 vCPUs (AMD EPYC).", "HSE06 single point of a reference in our DFT code (2 atoms): 7 s on 8 vCPUs (AMD EPYC).", "r²SCAN+rVV10 single point, with a search for lower states, in our DFT code, 3 runs (54 to 55 atoms): 29 to 45 s each on 8 vCPUs (AMD EPYC).", "r²SCAN+rVV10 single point of a reference in our DFT code (2 atoms): 7 s on 8 vCPUs (Intel Xeon)."]}